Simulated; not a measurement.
{"formula": "Pb2AuI7", "space_group": "P-1", "property": "orbital make-up of the electronic states", "method": {"name": "r²SCAN+rVV10, with Löwdin's projections of the states", "program": "our DFT code", "known_error": "In our tests on 61 crystals, our DFT code and VASP agreed within 0.05 eV on a centre and 1 point on a share nine times in ten, but another choice of orbitals often changes a share by 10 to 60% of itself, and typically moves a centre by 0.1 eV, or by 0.3 for an early metal's d and 0.7 for a metal's p."}, "notes": ["Our DFT code projects the states on free atoms' orbitals, made orthogonal by Löwdin's method, and our own script averages over energy, so counts and shares are approximate.", "A shell's centre is the mean energy of the middle 80% of its filled states, over all its element's atoms, and its marks are the means around their 10% and 90% points. Its count includes its share of the bonds, so a formally empty shell has one too.", "Energies are from the valence-band top, and states are counted down to −12 eV, or −17 for Pb 6s, Pb 6p and I 5p. A shell may have gaps between its marks, so its centre is a mean and needn't be a level. Weight in a distant band can pull a mark far out, and the centre too.", "The shares of the highest filled and the lowest empty state are means over any states that are degenerate with them. Those within 0.3 eV can differ, since a flatter band nearby can outweigh that state.", "The rest of the states lies in shells that aren't named, such as most elements' outer s, or in no orbital, as between the atoms. Most metals' empty p shells aren't projected on, so their neighbours' counts and shares take in part of that weight.", "These states are calculated without spin–orbit coupling, which would split Au 5d, I 5p and Pb 6p.", "The remaining notes are on the crystal's structure and ground state.", "With spin–orbit coupling a gap in r²SCAN+rVV10 is usually too narrow, so it needn't be nearer the real one than the gap without."], "caution": "The crystal's structure or ground state is in some doubt; see the notes after the results.", "values": {"filled_shells": {"Pb 6s": {"electrons_per_atom": 2.0, "centre_eV": -7.05, "lower_mark_eV": -8.4, "upper_mark_eV": -2.1}, "Pb 6p": {"electrons_per_atom": 1.6, "centre_eV": null, "lower_mark_eV": null, "upper_mark_eV": -1.2}, "Au 5d": {"electrons_per_atom": 9.4, "centre_eV": -4.03, "lower_mark_eV": -5.2, "upper_mark_eV": -2.1}, "I 5p": {"electrons_per_atom": 5.2, "centre_eV": -1.56, "lower_mark_eV": -3.8, "upper_mark_eV": -0.4}}, "shares_within_0.3_eV_of_the_valence_band_top_percent": {"I 5p": 93, "Au 5d": 3, "Pb 6s": 2, "Pb 6p": 1, "the rest": 1}, "shares_within_0.3_eV_of_the_conduction_band_bottom_percent": {"I 5p": 75, "Au 5d": 20, "Pb 6p": 1, "the rest": 4}, "shares_of_the_highest_filled_state_percent": {"I 5p": 93, "Pb 6p": 2, "Pb 6s": 2, "Au 5d": 1, "the rest": 1}, "shares_of_the_lowest_empty_state_percent": {"I 5p": 73, "Au 5d": 22, "Pb 6p": 1, "the rest": 4}}, "structure": {"cell": {"a": 4.53, "b": 7.454, "c": 12.251, "alpha": 76.01, "beta": 84.22, "gamma": 73.19}, "sites": [["Pb", "2i", 0.3413, 0.2267, 0.6415], ["Au", "1a", 0, 0, 0], ["I", "1b", 0, 0, 0.5], ["I", "2i", 0.0197, 0.8997, 0.8045], ["I", "2i", 0.2367, 0.2904, 0.9049], ["I", "2i", 0.3007, 0.4634, 0.3629]], "relaxed_in": "r²SCAN+rVV10", "starting_structure": "a calculated one from the Open Quantum Materials Database"}, "ground_state": {"method": "r²SCAN+rVV10", "program": "our DFT code", "energy_above_hull_meV_per_atom": 0, "magnetic_order": "none"}, "notes_on_the_results": {"notes": ["Part of Pb 6p lies far down, among the s bands, which pull its lower mark down to −11.5 eV, and can pull its centre too, which comes out at −3.25 eV, so neither is given as a value.", "The remaining notes are on the crystal's structure and ground state.", "In our tests on compounds of Rh, Ir, Pd, Pt or Au with oxygen or a halogen, so narrow a gap in r²SCAN+rVV10 was typically 45 to 65% narrower than HSE06's, which may itself be too wide."]}, "run_times": {"this_property": ["Our DFT code, r²SCAN+rVV10 single point with density of states (10 atoms, 72 k-points, 520-point k-mesh for the density of states): 45 s on 16 vCPUs (AMD EPYC)."]}}